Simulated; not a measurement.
{"formula": "CuGaAl4", "space_group": "C2/m", "property": "electric field gradients and quadrupole couplings", "method": {"name": "r²SCAN", "program": "dft", "known_error": "In our tests on 74 crystals, 83 quadrupole couplings of various elements lay typically 10% from the measured ones, and within 25% four times in five, though small ones can be far off."}, "notes": ["The gradients are for atoms at rest. Vzz is the tensor's principal value of largest size. A coupling is the size of eQVzz/h, for the isotope's tabulated quadrupole moment Q (Stone, IAEA, INDC(NDS)-0833, 2021). A site's number counts its element's sites in the structure's order."], "caution": "Some of these results are doubtful; see the notes after them.", "structure": {"cell": {"a": 14.17, "b": 2.859, "c": 4.77, "beta": 109.32}, "sites": [["Cu", "2a", 0, 0, 0], ["Ga", "2d", 0, 0.5, 0.5], ["Al", "4i", 0.1657, 0, 0.8373], ["Al", "4i", 0.3384, 0, 0.6729]], "relaxed_in": "r²SCAN", "starting_structure": "a calculated one from the Alexandria database"}, "values": {"sites": {"Cu": {"Vzz_1e21_V_per_m2": 0.69, "asymmetry": 1.0, "isotope": "63Cu", "quadrupole_coupling_size_MHz": 3.69, "highest_NQR_line_MHz": 2.13}, "Ga": {"Vzz_1e21_V_per_m2": -3.31, "asymmetry": 0.81, "isotope": "69Ga", "quadrupole_coupling_size_MHz": 13.7, "highest_NQR_line_MHz": 7.55}, "Al1": {"Vzz_1e21_V_per_m2": -0.39, "asymmetry": 0.03, "isotope": "27Al", "quadrupole_coupling_size_MHz": 1.38, "highest_NQR_line_MHz": 0.414}, "Al2": {"Vzz_1e21_V_per_m2": -0.37, "asymmetry": 0.56, "isotope": "27Al", "quadrupole_coupling_size_MHz": 1.32, "highest_NQR_line_MHz": 0.376}}}, "ground_state": {"method": "r²SCAN", "program": "dft", "energy_above_hull_meV_per_atom": 112, "magnetic_order": "none"}, "notes_on_the_results": {"notes": ["At Cu, a coarser mesh of k-points changes the gradient by 7%.", "By Löwdin's projections, Cu's d orbitals hold 9.71 electrons, and dxy + dx²−y² − (dxz + dyz)/2 − dz² is 0.00, with z along the axis of Vzz. These counts move charge from anions to cations, so they compare only between sites with like neighbours, and to about 0.03 electron. A positive imbalance makes Vzz more positive, but uneven p orbitals, which aren't counted, often outweigh it.", "At Ga, Al1 and Al2, a coarser mesh of k-points may change the gradient by up to a quarter, or by 0.04 × 10²¹ V/m² where it is small.", "Where the asymmetry is near 1, Vzz's sign and axis say little."]}, "run_times": {"this_property": ["r²SCAN single point with electric field gradients, 2 runs (6 atoms): 5 s (2,112 k-points) and 24 s (4,320 k-points) on 16 vCPUs.", "r²SCAN single point (6 atoms, 972 k-points): 42 s on 4 vCPUs (Intel Xeon).", "Together these used 11 vCPU-minutes."]}}